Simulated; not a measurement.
{"formula": "CsMgBr3", "space_group": "P6_3/mmc", "property": "spin–orbit splittings at the band edges", "method": {"name": "r²SCAN with spin–orbit coupling", "program": "dft", "known_error": "In our tests on 11 semiconductors with no atom heavier than tellurium, r²SCAN's split-off energies were typically 5% under the measured ones (in Carrier and Wei, arXiv:cond-mat/0403409), while its gaps are usually too narrow, and its spin splittings have had only one test against measurement (Sakano et al., arXiv:1205.3005)."}, "notes": ["The bands, and so the gap, were made self-consistent with spin–orbit coupling, with no atom moved.", "The crystal has an inversion, which with time reversal keeps every level twofold, so no band's spins are split.", "The remaining notes are on the crystal's structure and ground state.", "The gap of a halide in r²SCAN+rVV10 is typically 25 to 35% too narrow, by our tests."], "caution": "The crystal's structure or ground state is in some doubt; see the notes after the results.", "values": {"r²SCAN_gap_without_the_coupling_eV": 5.04, "r²SCAN_gap_with_the_coupling_eV": 5.02, "valence_top_at": "Γ", "conduction_bottom_at": "Γ", "valence_spin_splitting_meV": 0, "valence_spin_splitting_coefficient_α_eV_Å": 0, "conduction_spin_splitting_meV": 0, "conduction_spin_splitting_coefficient_α_eV_Å": 0}, "structure": {"cell": {"a": 7.551, "c": 6.447}, "sites": [["Cs", "2c", "1/3", "2/3", 0.25], ["Mg", "2a", 0, 0, 0], ["Br", "6h", 0.8379, 0.6758, 0.25]], "relaxed_in": "r²SCAN+rVV10", "starting_structure": "a calculated one from the Materials Project"}, "ground_state": {"method": "r²SCAN+rVV10", "program": "dft", "energy_above_hull_meV_per_atom": 0, "magnetic_order": "none"}, "notes_on_the_results": {"notes": ["Without the coupling, neither edge is a threefold level that lies clear of the other bands, so no split-off energy is given.", "The remaining notes are on the crystal's structure and ground state.", "Learned potentials relaxed some other structures of this formula and put them higher, and DFT didn't calculate them, so one may still be lower."]}, "run_times": {"this_property": ["r²SCAN single point, 2 runs (10 atoms): 9 s (36 k-points) and 11 s (150 k-points) on 4 vCPUs (AMD EPYC).", "r²SCAN single point with band energies, 2 runs (10 atoms, 36 k-points): 7 s (bands at 3 k-points) and 13 s (bands at 40 k-points) on 4 vCPUs (AMD EPYC).", "r²SCAN+SOC single point with band energies (10 atoms, 36 k-points, with a search for the band edges over many further k-points): 10 s on 16 vCPUs (AMD EPYC).", "Together these used 5.3 vCPU-minutes."]}}